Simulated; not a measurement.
{"formula": "Li2AgVS4", "space_group": "P-42m", "property": "band gap", "method": {"name": "HSE06, without phonons or spin–orbit coupling, but for the values that name the coupling", "program": "dft", "known_error": "In our tests on nine compounds of Cu with an early transition metal, HSE06 was usually too wide, by 0.3 eV on average, and in two such oxides of Ag it was within 0.25."}, "values": {"band_gap_eV": 2.35, "gap_type": "indirect", "valence_top_at": "R", "conduction_bottom_at": "Z", "least_direct_gap_eV": 2.52, "least_direct_gap_at": "R", "band_gap_with_spin_orbit_eV": 2.35}, "structure": {"cell": {"a": 5.926, "c": 5.744}, "sites": [["Li", "2e", 0.5, 0, 0], ["Ag", "1b", 0.5, 0.5, 0.5], ["V", "1d", 0.5, 0.5, 0], ["S", "4n", 0.2813, 0.2813, 0.2035]], "relaxed_in": "r²SCAN+rVV10", "starting_structure": "a calculated one, made by putting other elements into a structure from the Materials Project or the Crystallography Open Database and relaxing it with the learned potential PET-OMat"}, "ground_state": {"method": "r²SCAN+rVV10", "program": "dft", "energy_above_hull_meV_per_atom": 37, "band_gap_eV": 1.52, "magnetic_order": "none"}, "notes_on_the_results": {"notes": ["Spin–orbit coupling doesn't change the gap in r²SCAN on this structure, and so is taken not to change HSE06's.", "The remaining notes are on the crystal's structure and ground state.", "The crystal's relaxation began in space group Cmm2 with 8 atoms in the primitive cell, and ended within 0.03 Å of the higher symmetry of space group P-42m."]}, "run_times": {"this_property": ["HSE06 single point with band energies (8 atoms, 54 k-points, bands at 4 k-points): 13 s on 16 vCPUs (AMD EPYC).", "r²SCAN single point, 2 runs (8 atoms): 7 s (48 k-points) and 7 s (200 k-points) on 4 vCPUs (AMD EPYC).", "r²SCAN single point with band energies, 3 runs (8 atoms, 48 k-points): from 8 s (bands at 10 k-points) to 12 s (bands at 77 k-points) on 4 vCPUs (AMD EPYC), summing to 29 s.", "r²SCAN+SOC single point with band energies (8 atoms, 48 k-points, with a search for the band edges over many further k-points): 13 s on 16 vCPUs (AMD EPYC).", "Together these used 9.8 vCPU-minutes.", "Of these, the runs added for a study of the band edges with spin–orbit coupling (methods run: r²SCAN, r²SCAN+SOC) used 6.3 vCPU-minutes.", "A calculation may also rest on runs that weren't added for it."]}}